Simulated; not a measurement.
{"formula": "Co2RuInC", "space_group": "P4/mmm", "property": "relaxed structure and formation energy", "method": {"name": "r²SCAN", "program": "dft", "known_error": "On magnetic metals in our tests, it missed measured formation enthalpies by 0.08 eV per atom and volumes by 2% on average. Its competing phases and elements may have used any of our builds. Put on one zero, their energies agreed within 0.13 meV per atom in nine of ten, but about one magnetic run in fifty ended in another state."}, "notes": ["A learned potential took the relaxation's first steps, and DFT finished it. No distortion of lower symmetry was looked for, except any that an order of spins or orbitals brings, so the crystal may be unstable against one.", "The hull is built from a list of measured and predicted phases of these elements, in the same method. Most of those were relaxed by a learned potential and then loosely by DFT, which in a few left the potential's cell as it was.", "In our tests the cohesive energies of 22 transition metals missed by 0.4 eV per atom on average, and a compound carries its elements' errors in proportion.", "The states at the Fermi level are averaged over about 0.1 eV.", "Our list of phases has no other structure of this formula, so none was compared.", "r²SCAN puts the magnetic metals Cr, Fe and Co too low in energy beside many of their compounds, so one that has been made can seem unstable, most of all where that element is among its competing phases. In our tests, the formation energies of CoSb, Co₂P, Zr₂Co, HfCo₂, FeGe, FeSi and Cr₃Si lay about 0.1 to 0.2 eV per atom above measured ones, but those of Pt's alloys with Cr or Fe (CrPt₃, FePt, FePt₃ and Fe₃Pt) lay about as far below.", "r²SCAN can give a metal moments that are too large, or that the real one lacks, and can choose the wrong order."], "values": {"formation_energy_eV_per_atom": 0.063, "energy_above_hull_meV_per_atom": 128, "cohesive_energy_eV_per_atom": 5.09, "band_gap_eV": 0.0, "states_at_fermi_level_per_eV_per_atom": 0.36, "unenhanced_sommerfeld_coefficient_mJ_per_K2_per_mol_of_atoms": 0.85, "density_g_per_cm3": 9.49, "volume_Å3_per_atom": 12.1, "magnetic_order": "antiferromagnetic", "kind_of_order_is_decided_in_this_method": true, "net_moment_μB_per_formula_unit": 0.0, "dimensions_of_bonding": 3, "is_polar": false, "nearest_neighbours_Å": {"Co–C": 1.94, "Ru–C": 2.01, "Ru–In": 2.74}, "neighbours": {"Co": "2 C at 1.94 Å (180° apart), 4 Co at 2.74 Å, 4 Ru at 2.80 Å and 4 In at 2.80 Å", "Ru": "2 C at 2.01 Å (180° apart), 4 In at 2.74 Å and 8 Co at 2.80 Å", "In": "4 Ru at 2.74 Å and 8 Co at 2.80 Å [cuboctahedron]", "C": "4 Co at 1.94 Å and 2 Ru at 2.01 Å [CCo₄Ru₂ octahedron]"}, "shortest_distances_of_other_pairs_Å": {"Ru–Ru": 3.88, "In–In": 3.88}, "lowest_mixture_of_other_formulas": [{"formula": "Co", "share_of_atoms": 0.4}, {"formula": "RuIn3", "space_group": "P4_2/mnm", "share_of_atoms": 0.267, "formation_energy_eV_per_atom": -0.243, "structure_is_from": "the Materials Project"}, {"formula": "C", "share_of_atoms": 0.2}, {"formula": "Ru", "share_of_atoms": 0.133}], "energy_above_that_mixture_meV_per_atom": 128}, "structure": {"cell": {"a": 3.876, "c": 4.029}, "sites": [["Co", "2e", 0, 0.5, 0.5], ["Ru", "1a", 0, 0, 0], ["In", "1c", 0.5, 0.5, 0], ["C", "1b", 0, 0, 0.5]], "relaxed_in": "r²SCAN", "before_relaxation": {"source": "a calculated one from the Alexandria database", "space_group": "P4/mmm", "cell": {"a": 3.886, "c": 4.051}, "sites": [["Co", "2e", 0, 0.5, 0.5], ["Ru", "1a", 0, 0, 0], ["In", "1c", 0.5, 0.5, 0], ["C", "1b", 0, 0, 0.5]]}}, "notes_on_the_results": {"notes": ["The formation energy is relative to ferromagnetic fcc Co (lower in r²SCAN than its usual form), hcp Ru, tetragonal In and graphite."]}, "run_times": {"relaxation_and_ground_state": ["The learned potential PET-OMat, first guess at the structure, which DFT may not use (5 atoms): 8 s on 4 vCPUs (AMD EPYC).", "r²SCAN single point, 12 runs: from 9 s (5 atoms, 150 k-points, spin-polarised) to 67 s (10 atoms, 7×7×7 k-mesh, spin-polarised, light settings) on 4 vCPUs (Intel Xeon), summing to 5.3 min.", "r²SCAN single point, 3 runs (spin-polarised): from 11 s (20 atoms, 180 k-points, light settings) to 35 s (10 atoms, 756 k-points) on 16 vCPUs, summing to 59 s.", "r²SCAN relaxation (5 atoms, 588 k-points, spin-polarised, 5 steps): 24 s on 4 vCPUs (Intel Xeon).", "r²SCAN relaxation, 2 runs (10 atoms, spin-polarised, 5 steps): 32 s (726 k-points) and 33 s (300 k-points) on 16 vCPUs (Intel Xeon).", "r²SCAN single point (5 atoms, 686 k-points, spin-polarised, light settings): 57 s on 4 vCPUs (Intel Xeon).", "r²SCAN single point with band energies (10 atoms, 726 k-points, bands at 186 k-points, spin-polarised): 17 s on 16 vCPUs (AMD EPYC).", "Together these used 65 vCPU-minutes."]}}